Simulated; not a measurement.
{"formula": "Mg2CrGa3", "space_group": "Cmcm", "property": "electric field gradients and quadrupole couplings", "method": {"name": "r²SCAN", "program": "dft", "known_error": "In our tests on 74 crystals, none a known magnet or with a U, 83 quadrupole couplings lay typically 10% from the measured ones, but small ones can be far off, and in four salts with nearly degenerate d orbitals Fe's Mössbauer splittings were mostly 1.6 to 3 times too large."}, "notes": ["The gradients are for atoms at rest. Vzz is the tensor's principal value of largest size. A coupling is the size of eQVzz/h, for the isotope's tabulated quadrupole moment Q (Stone, IAEA, INDC(NDS)-0833, 2021). A site's number counts its element's sites in the structure's order.", "The gradients are those of the magnetic state, whose order, uneven filling of the orbitals or slight distortion can give a site a gradient or an asymmetry that the structure's symmetry forbids. Where it makes a site's atoms differ, the largest is given. An NQR line leaves out the hyperfine field of that order, which would split it.", "The remaining notes are on the crystal's structure and ground state.", "r²SCAN can give a metal moments that are too large, or that the real one lacks, and can choose the wrong order."], "caution": "Some of these results are doubtful; see the notes after them.", "structure": {"cell": {"a": 5.483, "b": 8.761, "c": 8.594}, "sites": [["Mg", "8f", 0, 0.3253, 0.0674], ["Cr", "4c", 0, 0.8391, 0.25], ["Ga", "4a", 0, 0, 0], ["Ga", "8g", 0.2357, 0.5863, 0.25]], "relaxed_in": "r²SCAN", "starting_structure": "a calculated one, made by putting other elements into a structure from the Materials Project or the Crystallography Open Database and relaxing it with the learned potential PET-OMat"}, "values": {"sites": {"Mg": {"Vzz_1e21_V_per_m2": -0.53, "asymmetry": 0.78, "isotope": "25Mg", "quadrupole_coupling_size_MHz": 2.56, "highest_NQR_line_MHz": 0.7}, "Cr": {"Vzz_1e21_V_per_m2": -1.0, "asymmetry": 0.21, "isotope": "53Cr", "quadrupole_coupling_size_MHz": 3.63, "highest_NQR_line_MHz": 1.83}, "Ga1": {"Vzz_1e21_V_per_m2": -9.96, "asymmetry": 0.37, "Vzz_axis": "towards a neighbouring Cr", "isotope": "69Ga", "quadrupole_coupling_size_MHz": 41.2, "highest_NQR_line_MHz": 21.1}, "Ga2": {"Vzz_1e21_V_per_m2": -9.99, "asymmetry": 0.08, "Vzz_axis": "towards a neighbouring Cr", "isotope": "69Ga", "quadrupole_coupling_size_MHz": 41.3, "highest_NQR_line_MHz": 20.7}}}, "ground_state": {"method": "r²SCAN", "program": "dft", "energy_above_hull_meV_per_atom": 0, "magnetic_order": "antiferromagnetic"}, "notes_on_the_results": {"notes": ["By Löwdin's projections, Ga1's p orbital along the axis of Vzz holds 1.08 electrons, and the two across it 0.82 each on average; Ga2's p orbital along the axis of Vzz holds 1.06 electrons, and the two across it 0.84 each on average. These counts move charge from anions to cations, so they compare only between sites with like neighbours, and to about 0.03 electron. In our tests such counts followed large changes of a gradient, but not always those of about 10%.", "At Mg and Cr, a coarser mesh of k-points may change the gradient by up to a quarter, or by 0.04 × 10²¹ V/m² where it is small."]}, "run_times": {"this_property": ["r²SCAN single point with electric field gradients, 2 runs (24 atoms, spin-polarised): 42 s (224 k-points) and 70 s (448 k-points) on 16 vCPUs (AMD EPYC).", "r²SCAN single point (24 atoms, 224 k-points, spin-polarised): 32 s on 16 vCPUs (AMD EPYC).", "Together these used 38 vCPU-minutes."]}}